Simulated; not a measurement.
{"formula": "YNi2B2C", "space_group": "I4/mmm", "property": "the elastic constants, and the bulk, shear and Young's moduli", "method": {"name": "small strains, starting from the crystal as relaxed in PBE", "program": "our DFT code", "run_in": "PBE", "as_run": ["Our DFT code strained the relaxed crystal, in PBE."], "in_general": "The cell is strained slightly along each independent direction, its atoms are relaxed, and the elastic constants are read from the stresses, in the ground state's own method and magnetic order. The moduli are Hill's means for a dense polycrystal at 0 K. They say how a perfect crystal gives at first, and nothing of when it yields or breaks. Our DFT code, VASP or ABINIT gives the forces and stresses, and our own scripts fit the constants to them. Outside our DFT code they also relax the atoms, and they correct VASP's stress for its cutoff."}, "notes": ["Our DFT code strained the relaxed crystal, in PBE."], "structure": {"cell": {"a": 3.541, "c": 10.426}, "sites": [["Y", "2a", 0, 0, 0], ["Ni", "4d", 0, 0.5, 0.25], ["B", "4e", 0, 0, 0.3566], ["C", "2b", 0, 0, 0.5]], "relaxed_in": "PBE", "starting_structure": "a calculated one from the Materials Project"}, "values": {"bulk_modulus_in_GPa": 183, "shear_modulus_in_GPa": 75, "Young's_modulus_in_GPa": 198}, "notes_on_the_results": {"notes": ["Elastic constants in GPa (atoms relaxed under strains of about 2%, x along a and y in the plane of a and b): C₁₁ = 279, C₁₂ = 136, C₁₃ = 137, C₃₃ = 270, C₄₄ = 61.4, C₆₆ = 127.", "A polycrystal, by Hill's mean: bulk modulus 183 GPa, shear modulus 75.0 GPa, Young's modulus 198 GPa, Poisson's ratio 0.32."]}, "run_times": {"this_calculation": ["Our DFT code, PBE relaxation in a fixed cell for the elastic constants, 4 runs (6 atoms, 19×19×19 k-mesh): from 28 s (5 steps) to 77 s (4 steps) on 16 vCPUs, summing to 3.7 min."]}}